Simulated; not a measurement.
{"formula": "YMg2Pd3", "space_group": "P4/mmm", "property": "optical response and colour of a metal", "method": {"name": "r²SCAN", "program": "dft", "known_error": "In our tests on 21 metals, its reflectance near 633 nm missed the measured one by 4 percentage points in the median, but by 19 to 28 in copper, TiN and AuAl₂, and in an earlier test by 38 in VN."}, "notes": ["The spectrum is that of independent particles, without local fields or spin–orbit coupling. The free electrons' damping isn't calculated, but taken as 0.1 eV. The transitions between bands are smeared by 0.1 eV, and their lifetimes, which would smooth peaks and dips, are left out.", "A reflectance is a flat surface's at normal incidence, and the colour is that of its mirror reflection in daylight. They and ε are means over polarisations. The film is free-standing and has that mean ε, and the sunlight is AM1.5G. The sphere is far smaller than the wavelength, and a value for a range is a mean over photon energy.", "The lowest plasmon is taken as the first energy at which ε₁ rises through zero with an ε₂ under 2, or under 5 if that zero is sharp. The strongest peak of energy loss can lie far higher. Over 8 eV ε₁ often grazes zero, so the plasmon can be many eV wide, and another zero could have counted. Its energy hasn't been tested against measurement."], "structure": {"cell": {"a": 3.311, "c": 9.694}, "sites": [["Y", "1a", 0, 0, 0], ["Mg", "2g", 0, 0, 0.3455], ["Pd", "1d", 0.5, 0.5, 0.5], ["Pd", "2h", 0.5, 0.5, 0.1885]], "relaxed_in": "r²SCAN", "starting_structure": "a calculated one from the Alexandria database"}, "values": {"unscreened_plasma_energy_of_free_electrons_eV": 6.14, "least_unscreened_plasma_energy_over_polarisations_eV": 5.92, "polarisation_of_plasmon_and_onset": "none, as they are those of the mean ε", "lowest_plasmon_eV": 9.81, "interband_onset_eV": null, "reflectance_percent": {"450 nm": 50, "550 nm": 56, "633 nm": 63, "650 nm": 65}, "permittivity_at_633_nm": {"ε1": -7.3, "ε2": 9.1}, "interband_ε2": {"0.5 eV": 68, "0.75 eV": 36, "1 eV": 22, "1.25 eV": 14, "1.5 eV": 8.9, "2 eV": 8.6, "3 eV": 6.1, "5 eV": 5.1}, "plasmonic_quality_−ε1/ε2_at_633_nm": 0.8, "colour_CIELAB": {"L*": 80, "a*": 2, "b*": 7, "C*": 7}, "sunlight_absorbed_by_an_opaque_piece_percent": 30, "daylight_through_a_10_nm_film_percent": 41, "width_of_hyperbolic_range_eV": 0.0, "absorption_of_a_small_sphere_in_water_um2_per_um3": {"400 to 700 nm": 31, "700 to 1350 nm": 4.5}, "mean_interband_ε2_from_800_to_2500_nm": 26}, "ground_state": {"method": "r²SCAN", "program": "dft", "energy_above_hull_meV_per_atom": 43, "magnetic_order": "none"}, "notes_on_the_results": {"notes": ["The free electrons' plasma energy is 6.14 eV (5.9 across c and 6.6 along c). The mean ε₁ first rises through zero at 8.85 eV, but with an ε₂ of 2.1 that is too damped to count as a plasmon. With such a loss a zero counts only if its width is under a fifth of its energy, and this one's width is more than that energy. The lowest zero that is sharp, or has little loss, is the plasmon at 9.81 eV.", "The mean ε₂ of the transitions between bands is already over 1 at 0.3 eV, the lowest energy that is looked at, so no onset is given. A clear window, in which it stays under 1 just above the plasmon, is looked for only where the plasmon lies under 5 eV.", "At 633 nm, by axis, ε is −6.3 + 10i across c and −9.3 + 6.7i along c. Depending on the polarisation, it reflects 59% across c and 71% along c, a contrast of 13 points by the unrounded values.", "The absorption of a small sphere of it in water has no strong, clear peak between 0.5 and 5 eV, but rises to 86 μm² per μm³ by 5 eV. The sphere's plasmon needs ε₁ near −3.5 and a small ε₂.", "From 5.35 eV to 5.86 eV, ε₁ is negative for one polarisation and positive for another, and that is the widest of several such stretches. But to count as hyperbolic it has to be larger in size than ε₂ in both, and no such range is 0.05 eV wide. Within that stretch it comes nearest at 5.64 eV, where ε is −1.5 + 5.0i across c and 0.57 + 4.7i along c."]}, "run_times": {"this_property": ["r²SCAN single point with independent-particle optics (6 atoms, 588 k-points, 147-point k-mesh for the optics, 96 bands, k·p interpolation between the k-points): 41 s on 4 vCPUs (AMD EPYC)."]}}